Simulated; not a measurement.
{"formula": "LaRh5SbP2", "space_group": "P4/mmm", "property": "electric field gradients and quadrupole couplings", "method": {"name": "r²SCAN", "program": "dft", "known_error": "In our tests on 74 crystals, 83 quadrupole couplings of various elements lay typically 10% from the measured ones, and within 25% four times in five, though small ones can be far off."}, "notes": ["The gradients are for atoms at rest. Vzz is the tensor's principal value of largest size. A coupling is the size of eQVzz/h, for the isotope's tabulated quadrupole moment Q (Stone, IAEA, INDC(NDS)-0833, 2021). A site's number counts its element's sites in the structure's order.", "Spin–orbit coupling is left out, which can move the gradients at and beside Sb. In our tests it moved some heavy elements' by next to nothing, and Bi's in Bi₂Se₃ by over half."], "caution": "Some of these results are doubtful; see the notes after them.", "values": {"sites": {"La": {"Vzz_1e21_V_per_m2": 6.38, "asymmetry": 0.0, "isotope": "139La", "quadrupole_coupling_size_MHz": 31.8, "highest_NQR_line_MHz": 6.8}, "Rh1": {"Vzz_1e21_V_per_m2": -25.9, "asymmetry": 0.0}, "Rh2": {"Vzz_1e21_V_per_m2": 4.9, "asymmetry": 0.8}, "Sb": {"Vzz_1e21_V_per_m2": -3.67, "asymmetry": 0.0, "Vzz_axis": "along c", "isotope": "121Sb", "quadrupole_coupling_size_MHz": 48.2, "highest_NQR_line_MHz": 14.5}, "P": {"Vzz_1e21_V_per_m2": -4.41, "asymmetry": 0.0}}}, "structure": {"cell": {"a": 4.035, "c": 10.143}, "sites": [["La", "1a", 0, 0, 0], ["Rh", "1c", 0.5, 0.5, 0], ["Rh", "4i", 0, 0.5, 0.3292], ["Sb", "1b", 0, 0, 0.5], ["P", "2h", 0.5, 0.5, 0.224]], "relaxed_in": "r²SCAN", "starting_structure": "a calculated one from the Alexandria database"}, "ground_state": {"method": "r²SCAN", "program": "dft", "energy_above_hull_meV_per_atom": 78, "magnetic_order": "none"}, "notes_on_the_results": {"notes": ["By Löwdin's projections, Sb's p orbital along the axis of Vzz holds 1.10 electrons, and the two across it 1.08 each on average. These counts move charge from anions to cations, so they compare only between sites with like neighbours, and to about 0.03 electron. In our tests an imbalance of under 0.2 electron followed the gradient poorly.", "At La, Rh1, Rh2 and P, a coarser mesh of k-points may change the gradient by up to a quarter, or by 0.04 × 10²¹ V/m² where it is small.", "Where the asymmetry is near 1, Vzz's sign and axis say little."]}, "run_times": {"this_property": ["r²SCAN single point with electric field gradients (9 atoms, 2,400 k-points): 15 s on 16 vCPUs (AMD EPYC).", "r²SCAN single point with electric field gradients (9 atoms, 1,152 k-points): 17 s on 4 vCPUs (AMD EPYC).", "r²SCAN single point (9 atoms, 576 k-points): 27 s on 4 vCPUs (AMD EPYC).", "Together these used 6.9 vCPU-minutes."]}}